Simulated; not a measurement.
{"formula": "MoSi2", "space_group": "I4/mmm", "property": "the elastic constants, and the bulk, shear and Young's moduli", "method": {"name": "small strains, starting from the crystal as relaxed in PBE", "program": "our DFT code", "run_in": "PBE", "as_run": ["Our DFT code strained the relaxed crystal, in PBE."], "in_general": "The cell is strained slightly along each independent direction, its atoms are relaxed, and the elastic constants are read from the stresses, in the ground state's own method and magnetic order. The moduli are Hill's means for a dense polycrystal at 0 K. They say how a perfect crystal gives at first, and nothing of when it yields or breaks. Our DFT code, VASP or ABINIT gives the forces and stresses, and our own scripts fit the constants to them. Outside our DFT code they also relax the atoms, and they correct VASP's stress for its cutoff."}, "notes": ["Our DFT code strained the relaxed crystal, in PBE."], "values": {"bulk_modulus_in_GPa": 206, "shear_modulus_in_GPa": 180, "Young's_modulus_in_GPa": 418}, "structure": {"cell": {"a": 3.217, "c": 7.873}, "sites": [["Mo", "2a", 0, 0, 0], ["Si", "4e", 0, 0, 0.3351]], "relaxed_in": "PBE", "starting_structure": "a measured one from the Crystallography Open Database"}, "notes_on_the_results": {"notes": ["Elastic constants in GPa (atoms relaxed under strains of about 2%, x along a and y in the plane of a and b): C₁₁ = 394, C₁₂ = 112, C₁₃ = 88.5, C₃₃ = 494, C₄₄ = 194, C₆₆ = 189.", "A polycrystal, by Hill's mean: bulk modulus 206 GPa, shear modulus 180 GPa, Young's modulus 418 GPa, Poisson's ratio 0.16."]}, "run_times": {"this_calculation": ["Our DFT code, PBE relaxation in a fixed cell for the elastic constants, 4 runs (3 atoms, 23×23×23 k-mesh, 3 steps): 7 to 20 s each on 16 vCPUs (AMD EPYC), summing to 50 s."]}}